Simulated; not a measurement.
{"formula": "AgCu2PS4", "space_group": "Pmn2_1", "property": "core-level binding energy in X-ray photoemission", "of": {"line": "S 2p3/2"}, "method": {"name": "HSE06 without the valence electrons' spin–orbit coupling, with a core electron taken out of one atom in a supercell of 32 atoms, and the valence electrons relaxed (ΔSCF)", "program": "dft", "known_error": "In our tests without moments, this calculation in HSE06 missed 25 measured lines of B to Ti by 0.45 eV on average, mostly on the low side."}, "notes": ["The hole leaves the supercell charged. The DFT code adds 0.32 eV for its periodic images, with the electrons' permittivity of 7.6 to 8.1 that it gives in r²SCAN.", "Counted from the valence band's top, an energy tells as much of that top as of the atom's charge, and a spectrum that is counted from the Fermi level would lie higher.", "The sites of S are numbered as the structure lists them, and a value without a site is the mean over its atoms.", "The energies are the calculation's own, with no measured line to set their scale. In the supercell, the DFT code's search for a lower state of the electrons was off. Satellites, vibrations and surfaces are left out.", "The remaining notes are on the crystal's structure and ground state.", "r²SCAN puts Cu's and Ag's filled d levels too high, so such a compound's gap is typically 0.6 to 1.1 eV too narrow, and can close."], "values": {"binding_energy_from_the_valence_band_top_eV": 161.6, "binding_energy_from_the_valence_band_top_by_site_eV": {"S1": 161.62, "S2": 161.58, "S3": 161.6}, "counted_from": "the valence band's top"}, "structure": {"cell": {"a": 7.634, "b": 6.267, "c": 6.176}, "sites": [["Ag", "2a", 0, 0.1481, 0], ["Cu", "4b", 0.2486, 0.3189, 0.501], ["P", "2a", 0, 0.813, 0.5087], ["S", "2a", 0, 0.1344, 0.5936], ["S", "2a", 0, 0.7789, 0.1741], ["S", "4b", 0.2204, 0.6624, 0.6334]], "relaxed_in": "r²SCAN", "starting_structure": "a calculated one from the Materials Project"}, "ground_state": {"method": "r²SCAN", "program": "dft", "energy_above_hull_meV_per_atom": 0, "magnetic_order": "none"}, "notes_on_the_results": {"notes": ["The same calculation in plain r²SCAN gives a mean of 164.22 eV. Part of that difference is the core's own, and alike in all of the element's crystals."]}, "run_times": {"this_property": ["HSE06 single point (16 atoms, 32 k-points): 23 s on 16 vCPUs (AMD EPYC).", "r²SCAN DFPT permittivity and Born charges with their ground state (16 atoms, 72 k-points, further k-points of its own for the field's response): 49 s on 16 vCPUs (AMD EPYC).", "pydefect, image-charge correction: 1 s on 4 vCPUs (AMD EPYC).", "HSE06 ΔSCF core-level binding energy from a ground state and a spin-polarised core-hole run, 2 runs (32 atoms, 16 k-points): 12 to 14 min each on 16 vCPUs (AMD EPYC).", "HSE06 ΔSCF core-level binding energy from a ground state and a spin-polarised core-hole run (32 atoms, 16 k-points): 8.6 min on 32 vCPUs (AMD EPYC).", "r²SCAN single point (16 atoms, 32 k-points): 29 s on 4 vCPUs (Intel Xeon).", "r²SCAN ΔSCF core-level binding energy from a ground state and a spin-polarised core-hole run, 3 runs (32 atoms, 16 k-points): 39 to 68 s each on 16 vCPUs, summing to 2.6 min.", "Together these used 13 vCPU-hours."]}}